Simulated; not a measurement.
{"formula": "Ag4In2Ga5", "space_group": "Immm", "property": "electric field gradients and quadrupole couplings", "method": {"name": "r²SCAN", "program": "dft", "known_error": "In our tests on 74 crystals, 83 quadrupole couplings of various elements lay typically 10% from the measured ones, and within 25% four times in five, though small ones can be far off."}, "notes": ["The gradients are for atoms at rest. Vzz is the tensor's principal value of largest size. A coupling is the size of eQVzz/h, for the isotope's tabulated quadrupole moment Q (Stone, IAEA, INDC(NDS)-0833, 2021). A site's number counts its element's sites in the structure's order.", "Spin–orbit coupling is left out, which can move the gradients at and beside In. In our tests it moved some heavy elements' by next to nothing, and Bi's in Bi₂Se₃ by over half."], "caution": "Some of these results are doubtful; see the notes after them.", "structure": {"cell": {"a": 5.303, "b": 8.993, "c": 8.902}, "sites": [["Ag", "8l", 0, 0.304, 0.2739], ["In", "4i", 0, 0, 0.1748], ["Ga", "2b", 0, 0.5, 0.5], ["Ga", "8n", 0.2493, 0.3551, 0]], "relaxed_in": "r²SCAN", "starting_structure": "a calculated one from the Alexandria database"}, "values": {"sites": {"Ag": {"Vzz_1e21_V_per_m2": 2.87, "asymmetry": 0.11}, "In": {"Vzz_1e21_V_per_m2": 3.79, "asymmetry": 0.5, "isotope": "115In", "quadrupole_coupling_size_MHz": 70.8, "highest_NQR_line_MHz": 11.6}, "Ga1": {"Vzz_1e21_V_per_m2": -6.96, "asymmetry": 0.46, "Vzz_axis": "along c", "isotope": "69Ga", "quadrupole_coupling_size_MHz": 28.8, "highest_NQR_line_MHz": 14.9}, "Ga2": {"Vzz_1e21_V_per_m2": -2.5, "asymmetry": 0.26, "Vzz_axis": "towards a neighbouring Ga", "isotope": "69Ga", "quadrupole_coupling_size_MHz": 10.3, "highest_NQR_line_MHz": 5.22}}}, "ground_state": {"method": "r²SCAN", "program": "dft", "energy_above_hull_meV_per_atom": 92, "magnetic_order": "none"}, "notes_on_the_results": {"notes": ["At Ga2, a coarser mesh of k-points changes the gradient by 21%.", "By Löwdin's projections, Ga1's p orbital along the axis of Vzz holds 0.89 electrons, and the two across it 0.65 each on average; Ga2's p orbital along the axis of Vzz holds 0.72 electrons, and the two across it 0.72 each on average. These counts move charge from anions to cations, so they compare only between sites with like neighbours, and to about 0.03 electron. In our tests such counts followed large changes of a gradient, but not always those of about 10%.", "At Ag and In, a coarser mesh of k-points may change the gradient by up to a quarter, or by 0.04 × 10²¹ V/m² where it is small."]}, "run_times": {"this_property": ["r²SCAN single point with electric field gradients, 2 runs (11 atoms): 14 s (500 k-points) and 18 s (864 k-points) on 16 vCPUs (Intel Xeon).", "r²SCAN single point (11 atoms, 500 k-points): 21 s on 16 vCPUs (Intel Xeon).", "Together these used 14 vCPU-minutes."]}}